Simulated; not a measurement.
{"formula": "LaInO3", "space_group": "Pnma", "property": "the gap in a hybrid whose share of exact exchange follows the crystal's screening", "method": {"name": "a dielectric-dependent hybrid, starting from the crystal as relaxed in r²SCAN", "program": "dft", "run_in": "DD-r²SCANH with spin–orbit coupling", "in_general": "DD-r²SCANH is r²SCAN with a share 1/ε∞ of exact exchange at every range. Elements beyond Ni bring spin–orbit coupling, except beside some lanthanides. Zero-point motion, narrowing wide gaps by up to 1 eV, is omitted. Allowing for both, over 39 solids (Riemelmoser et al., 2026, Nat. Commun. 17, 8323) its mean error was 0.1 eV for gaps under 4.5 eV and 0.4 above. HSE06 rivals it only below 2 eV. The DFT code gives the permittivity and the levels, and our own scripts find the band edges among them.", "caveats": ["This hybrid has no fitted number, but its authors chose r²SCAN as its base by agreement with measured band gaps, and this crystal may have been among those compared."]}, "notes": ["The DFT code calculated the crystal as relaxed in r²SCAN, with no atom moved, in the dielectric-dependent hybrid DD-r²SCANH, which here is r²SCAN with 22.3% exact exchange at every range."], "values": {"band_gap_by_DD-r²SCANH_in_eV": 5.24, "excess_of_the_least_direct_gap_over_the_band_gap_by_DD-r²SCANH_in_eV": 0, "electronic_permittivity_by_r²SCAN": 4.48}, "structure": {"cell": {"a": 5.95, "b": 8.251, "c": 5.735}, "sites": [["La", "4c", 0.0533, 0.25, 0.4845], ["In", "4a", 0, 0, 0], ["O", "4c", 0.4552, 0.25, 0.6129], ["O", "8d", 0.1983, 0.5597, 0.696]], "relaxed_in": "r²SCAN", "starting_structure": "a measured one from the Crystallography Open Database"}, "notes_on_the_results": {"notes": ["That share is the inverse of the electronic permittivity, which by perturbation theory in r²SCAN is 4.48, the mean of the principal values 4.39, 4.51 and 4.53.", "Band gap in DD-r²SCANH, with spin–orbit coupling: 5.24 eV, direct, at Γ. Without the coupling the band gap is the same. The change that the coupling makes was found on a coarser k-mesh."]}, "run_times": {"this_calculation": ["r²SCAN DFPT permittivity and Born charges with their ground state (20 atoms, 36 k-points, further k-points of its own for the field's response): 65 s on 4 vCPUs (Intel Xeon).", "r²SCAN-based global hybrid single point with band energies, 2 runs (20 atoms): 95 s (3×3×3 k-mesh, bands at 8 k-points) and 2.0 min (24 k-points, bands at 5 k-points) on 16 vCPUs.", "r²SCAN+SOC single point with band energies (20 atoms, 24 k-points, with a search for the band edges over many further k-points): 20 s on 16 vCPUs (AMD EPYC).", "r²SCAN-based global hybrid+SOC single point (20 atoms, 3×3×3 k-mesh): 12 min on 16 vCPUs (Intel Xeon).", "Together these used 4.3 vCPU-hours."]}}